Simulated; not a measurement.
{"molecule": "LuF", "what": "The cross section and rate for the ionisation of lutetium monofluoride by electrons, with its polarisability, in the gas", "formula": "FLu", "about": "Each species is calculated as one molecule in vacuum, in its lowest form found. Molecules are chosen to fill series, and some have never been made.", "series": ["The ions of MF, in the gas", "The ions of LuX, in the gas", "The ions of LuFₙ, in the gas"], "method": {"structure": "The lowest form found of the neutral, a singlet, from starts that the learned potential OrbMol-v2 proposed. It was relaxed in ωB97X-D3(BJ), in PySCF.", "cross_section": "The binary-encounter-Bethe (BEB) model of Kim and Rudd (Phys. Rev. A 50, 3954), a formula with no fitted constant, on the binding and kinetic energies of Hartree–Fock orbitals from PySCF 2.15.1. Those are in def2-TZVP. The level with the largest share (100%) of the orbital that ωB97X-D3(BJ)'s ion lacks is moved to ωB97M-V's vertical ionisation energy, as is any that lies above that, and the others keep Hartree–Fock's energies, which are often too deep. The rates depend strongly on those levels, so they're rougher than the peak. It's the total over all the ions that a collision gives, but leaves out excitation followed by autoionisation. Orbitals of like energies are listed together. Atoms beyond Ne have that basis uncontracted, and SBKJC core potentials, after Huo and Kim (Chem. Phys. Lett. 319, 576). Ionisation from those cores is left out. Lu has def2's core potential.", "on_G₀W₀'s_levels": "The same sum, on ωB97X-D3(BJ)'s orbitals in that basis, with their binding energies from PySCF's G₀W₀ (density-fitted, by analytic continuation), and with no level moved. Each estimates a band of the photoelectron spectrum, without spin–orbit coupling, though beyond about 20 eV a real band often breaks up into satellites. Levels that DFT puts deeper than 40 eV only keep DFT's energies, and are marked so. A level's make-up is Löwdin's, in the free atoms' orbitals.", "dipole_and_polarisability": "ωB97M-V without its VV10 term, in PySCF, with all electrons in x2c-TZVPPall and diffuse functions. The polarisability is the electronic part alone, from the dipole in small static fields."}, "checks_against_measurements": ["On 1 measured peak cross section of a transition metal's compound, BEB on Hartree–Fock's levels is off by 0.30 Å² (2.0%), but that is too few to judge. BEB on G₀W₀'s levels is off by 9.7%.", "The rates, and the cross sections away from the peak, aren't checked.", "On 23 measured first photoelectron bands of transition metals' compounds (mostly closed shells), G₀W₀ is off by a mean of 0.25 eV (2.6%) and at most 0.7 eV, which passes the limit of 5% that was set beforehand. Their deeper levels aren't checked.", "On 16 measured polarisabilities (of hydrides, halides, three metallocenes and OsO4), ωB97M-V is off by a mean of 0.31 Å³ (3.6%), which passes the limit of 6% that was set beforehand, as do its trends. It had no case like this one, so this counts as unchecked."], "vertical_ionisation_energy_eV": {"ωB97M-V": 7.31, "PBE0-D3(BJ)": 7.09, "r²SCAN-D4": 6.95, "B2GP-PLYP-D3(BJ)": 7.1, "CCSD(T)": 7.15}, "Hartree–Fock_orbitals_[binding_eV,kinetic_eV,electrons]": [[6.5, 16.4, 2, "moved to the ionisation energy"], [16.2, 83.1, 4], [16.7, 95.6, 2], [25.2, 850.8, 14], [38.0, 112.3, 2], [39.8, 100.4, 4], [42.8, 95.8, 2], [75.6, 104.1, 2], [182.0, 688.6, 10], [369.4, 289.8, 6], [554.8, 230.6, 2], [713.8, 1013.4, 2]], "BEB_cross_section_Å²": {"8 eV": 0.285, "10 eV": 1.11, "12 eV": 1.79, "15 eV": 2.54, "20 eV": 3.51, "30 eV": 4.65, "50 eV": 5.44, "70 eV": 5.61, "100 eV": 5.48, "200 eV": 4.63, "500 eV": 3.12, "1000 eV": 2.1}, "its_peak": {"eV": 71, "Å²": 5.61}, "BEB_rate_coefficient_for_Maxwellian_electrons_m³_per_s": {"kT = 2 eV": {"value": 1e-15, "with_the_methods'_highest_and_lowest_ionisation_energies": [1e-15, 1.4e-15]}, "kT = 3 eV": {"value": 4.7e-15, "with_the_methods'_highest_and_lowest_ionisation_energies": [4.7e-15, 5.7e-15]}, "kT = 5 eV": {"value": 1.8e-14, "with_the_methods'_highest_and_lowest_ionisation_energies": [1.8e-14, 2e-14]}, "kT = 10 eV": {"value": 5.8e-14, "with_the_methods'_highest_and_lowest_ionisation_energies": [5.8e-14, 6.4e-14]}}, "on_G₀W₀'s_levels": {"G₀W₀_levels_[binding_eV,kinetic_eV,electrons,make-up]": [[7.1, 20.0, 2, "88% Lu 6s"], [14.1, 92.8, 4, "91% F 2p"], [14.5, 117.1, 2, "88% F 2p"], [17.5, 846.9, 14, "99% Lu 4f"], [33.9, 115.6, 2, "70% F 2s, 24% Lu 5p"], [37.5, 102.7, 4, "100% Lu 5p"], [38.4, 95.9, 2, "74% Lu 5p, 22% F 2s"], [68.2, 107.8, 2, "100% Lu 5s", "DFT's"], [157.8, 696.5, 10, "100% Lu 4d", "DFT's"], [334.6, 287.2, 6, "100% Lu 4p", "DFT's"], [514.4, 231.0, 2, "100% Lu 4s", "DFT's"], [672.4, 1012.9, 2, "100% F 1s", "DFT's"]], "BEB_cross_section_Å²": {"8 eV": 0.382, "10 eV": 1.18, "12 eV": 1.83, "15 eV": 2.61, "20 eV": 3.77, "30 eV": 5.11, "50 eV": 6.09, "70 eV": 6.34, "100 eV": 6.26, "200 eV": 5.41, "500 eV": 3.74, "1000 eV": 2.57}, "its_peak": {"eV": 77, "Å²": 6.35}, "BEB_rate_coefficient_for_Maxwellian_electrons_m³_per_s": {"kT = 2 eV": 1.1e-15, "kT = 3 eV": 5e-15, "kT = 5 eV": 1.9e-14, "kT = 10 eV": 6.2e-14}, "agreement": "Its first level, at 7.06 eV, is 3% below ωB97M-V's vertical ionisation energy. Its peak is 13% above that on Hartree–Fock's levels, and its rate at kT = 3 eV is 7% above theirs."}, "in_ωB97M-V": {"dipole_moment_D": 2.26, "mean_polarisability_Å³": 14.1}, "atoms_in_ωB97X-D3(BJ)_Å": "Lu 0.000 0.000 0.000; F 0.365 0.770 1.722", "run_times": ["ωB97X-D3(BJ) relaxations of a neutral species, with its vibrations, and its single points in four functionals and with spin–orbit coupling, and its ions at that structure, its Hartree–Fock orbitals and its dipole in small fields, in PySCF (2 atoms): 299 s on 4 vCPUs (AMD EPYC).", "ωB97X-D3(BJ) single points of a neutral and its cation, with the neutral's Hartree–Fock orbitals and G0W0 levels, in PySCF (2 atoms): 36 s on 4 vCPUs (AMD EPYC)."]}